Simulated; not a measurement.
{"material": "amorphous Ge₃₄S₃₆Te₃₀", "family": "selector and phase-change alloys", "design": {"base": "Ge", "second": "Te", "second_percent": 30, "third": "S", "third_percent": 36, "fourth": null, "fourth_percent": 0}, "nominal_atomic_percent": {"Ge": 34.0, "S": 36.0, "Te": 30.0}, "method": "One cell of this glass, which learned potentials quenched from the melt and DFT then relaxed. One cell's values scatter about the glass's. The melts were cooled under a load, which was chosen to bring six trial glasses near their measured densities. So fast a quench leaves more disorder than a real glass has, and the composition may really crystallise or unmix. VASP then calculated the cells in r²SCAN+rVV10 at one k-point, without spin. A cell counts as relaxed if no force is over 0.15 eV/Å. A learned potential proposes how the ions follow a strain or a field, and directions in which it slides are pinned. That can leave one cell's modulus a fifth too high. The moduli are Voigt's averages, an upper bound. Neighbours are counted within 0.4 Å of the sum of their covalent radii but not across four-membered rings, and their means are over the atoms. The mean bond length averages each kind of bond's median. The formation energy is from the elements' crystals and molecules, whose runs had their own cutoff and k-meshes, with no correction. The electrons' responses are plain r²SCAN's. The spectrum is of independent electrons on a finer mesh, with the empty bands raised by HSE06's shift. Tauc's line is fitted where α is 100,000 to 400,000 per cm. The index is at 1550 nm, from that spectrum alone. The index leaves out the defects' absorption, below the Tauc gap or under 0.25 eV in r²SCAN. A nearly gapless cell's index can be a fifth from the others'.", "check_against_measurements": {"summary": "Against measurements on chalcogenide films and glasses, this method's mean error, and its root-mean-square error in a change, were: density 3% low and 4% (32 cases, and 1 with no value); Young's modulus 14% low and 20% (32 cases); index 7% high and 11% (18 cases); dielectric constant κ 4% high and 24% (8 cases, and 2 with no value); Tauc gap 22% low and 29% (27 cases). Over amorphous materials of all sorts, they were 1% high and 2% for 50 bond lengths, and 1% high and 13% for 53 coordination numbers. Between like materials the Tauc gap did no better than predicting no change. There were too few cases to judge dielectric constant κ. No formation energy or thermal conductivity was compared.", "properties": {"density": {"bar": "met", "least_change_taken_as_resolved": "10%"}, "Young's modulus": {"bar": "missed, with an error in a change of 20%, against a bar of 13% and 44% for predicting no change", "least_change_taken_as_resolved": "22%"}, "refractive index": {"bar": "missed, with an error in a change of 11%, against a bar of 3.5% and 22% for predicting no change", "least_change_taken_as_resolved": "13%"}, "mean bond length": {"bar": "missed, with an error in a change of 2.7% among films, against a bar of 2% and 22% for predicting no change", "least_change_taken_as_resolved": "4%"}, "mean coordination number": {"bar": "missed, with an error in a change of 13% (15% among films), against a bar of 10% and 69% for predicting no change", "least_change_taken_as_resolved": "17%"}}, "failed": {"Tauc gap, between like materials": "an error in a change of 29%, against a bar of 9% and 24% for predicting no change"}}, "atoms_in_the_cell": {"Ge": 34, "S": 36, "Te": 30}, "density_g_per_cm3": 4.198, "youngs_modulus_gpa": 21.471, "mean_coordination": 2.72, "mean_bond_length_angstrom": 2.44, "formation_energy_ev_per_atom": -0.131, "static_dielectric_constant": 16.905, "refractive_index": 3.319, "tauc_gap_ev": 0.748, "bulk_modulus_gpa": 16.175, "shear_modulus_gpa": 8.395, "electronic_dielectric_constant": 9.752, "hse06_gap_between_levels_at_gamma_ev": 0.665, "failures": [], "structure_from_the_learned_potential": {"cubic_cell_side_angstrom": 14.328, "positions_angstrom": {"Ge": [[0.456, 9.096, 11.569], [7.712, 11.333, 4.579], [1.237, 7.578, 0.286], [6.417, 2.09, 4.529], [9.683, 12.256, 12.908], [10.086, 2.003, 6.43], [6.887, 9.982, 6.473], [2.113, 5.454, 13.604], [0.942, 4.715, 2.307], [8.151, 2.799, 1.641], [10.085, 8.928, 14.014], [9.054, 6.055, 1.172], [1.389, 12.491, 2.827], [0.647, 13.56, 7.475], [12.145, 4.831, 7.16], [7.733, 7.154, 9.103], [7.411, 10.486, 1.289], [13.361, 14.2, 1.392], [8.573, 13.127, 8.732], [13.611, 3.133, 14.044], [3.899, 12.575, 6.802], [6.27, 11.401, 11.828], [6.306, 5.194, 3.079], [4.567, 11.348, 2.981], [10.507, 10.791, 6.458], [3.575, 4.0, 4.616], [5.201, 13.717, 11.246], [4.672, 8.218, 8.234], [10.61, 1.283, 14.014], [12.494, 1.936, 8.752], [8.868, 6.859, 11.809], [1.383, 7.106, 9.241], [2.901, 10.82, 13.76], [5.299, 1.958, 7.951]], "S": [[10.695, 8.084, 12.064], [10.34, 1.561, 8.776], [9.266, 5.716, 9.937], [8.436, 1.782, 14.011], [9.244, 12.541, 5.654], [10.789, 7.476, 1.231], [5.111, 8.816, 5.96], [6.586, 0.9, 6.399], [1.365, 4.086, 4.412], [13.806, 8.285, 13.433], [7.58, 6.944, 2.631], [7.122, 8.055, 11.052], [4.321, 2.074, 3.714], [2.357, 9.362, 1.048], [11.527, 3.153, 13.215], [8.957, 10.555, 2.868], [4.708, 10.002, 12.808], [13.369, 3.619, 1.896], [10.939, 14.053, 12.454], [7.936, 1.177, 3.173], [4.277, 5.888, 3.619], [2.338, 7.915, 11.118], [0.084, 4.806, 12.807], [2.632, 7.378, 7.438], [5.558, 9.57, 2.133], [6.221, 3.846, 1.308], [0.528, 6.912, 2.31], [9.823, 4.185, 2.139], [7.86, 8.994, 14.032], [6.096, 6.19, 8.045], [10.941, 10.96, 14.286], [11.213, 0.544, 1.689], [6.109, 12.729, 3.841], [2.571, 4.057, 0.97], [7.01, 4.184, 4.95], [8.268, 5.486, 13.462]], "Te": [[9.364, 11.19, 10.592], [7.551, 0.506, 10.769], [9.727, 4.755, 6.454], [2.94, 2.661, 11.281], [0.547, 0.544, 3.46], [12.273, 10.097, 4.615], [6.911, 2.988, 9.696], [14.179, 0.291, 9.785], [1.816, 11.354, 8.115], [2.544, 10.884, 4.546], [4.082, 5.022, 11.971], [1.131, 11.595, 12.047], [11.726, 12.06, 8.355], [12.853, 13.246, 6.002], [7.337, 12.749, 14.231], [2.316, 0.615, 6.106], [12.922, 2.495, 6.216], [3.93, 4.078, 7.217], [3.493, 12.905, 1.08], [0.273, 0.792, 13.617], [3.825, 0.046, 9.047], [11.605, 7.455, 4.534], [12.661, 4.454, 9.774], [13.499, 8.456, 9.355], [9.038, 8.55, 7.062], [6.256, 11.511, 8.463], [13.619, 6.741, 6.287], [1.01, 4.487, 8.942], [13.75, 11.61, 1.443], [4.29, 1.029, 13.062]]}}, "structure_relaxed_by_dft": {"cubic_cell_side_angstrom": 14.338, "positions_angstrom": {"Ge": [[0.567, 9.231, 11.369], [7.865, 11.276, 4.716], [1.228, 7.584, 0.104], [6.304, 2.034, 4.505], [9.657, 12.12, 12.921], [9.988, 2.338, 6.482], [7.114, 9.811, 6.569], [2.06, 5.434, 13.486], [0.879, 4.729, 2.184], [8.118, 2.695, 1.645], [10.127, 8.814, 14.041], [9.106, 5.931, 1.252], [1.412, 12.442, 2.771], [0.541, 13.828, 7.56], [12.065, 5.18, 7.106], [7.774, 6.936, 9.165], [7.492, 10.403, 1.378], [13.378, 14.144, 1.377], [8.537, 13.023, 8.688], [13.555, 3.102, 13.99], [3.883, 12.55, 6.912], [6.327, 11.378, 11.928], [6.318, 5.157, 3.118], [4.63, 11.259, 3.088], [10.592, 10.944, 6.548], [3.481, 4.031, 4.558], [5.259, 13.713, 11.292], [4.857, 7.983, 8.184], [10.584, 1.175, 13.983], [12.408, 2.253, 8.809], [8.858, 6.643, 11.906], [1.453, 7.156, 9.079], [3.022, 10.787, 13.788], [5.159, 1.957, 7.93]], "S": [[10.685, 7.896, 12.1], [10.265, 1.853, 8.837], [9.278, 5.436, 10.084], [8.394, 1.676, 14.013], [9.236, 12.71, 5.699], [10.847, 7.34, 1.253], [5.505, 8.471, 5.932], [6.388, 0.83, 6.373], [1.272, 4.182, 4.324], [13.891, 8.446, 13.245], [7.666, 6.867, 2.725], [7.061, 7.735, 11.191], [4.213, 2.088, 3.668], [2.436, 9.241, 0.99], [11.468, 3.063, 13.154], [9.073, 10.53, 2.935], [4.829, 9.91, 12.879], [13.32, 3.6, 1.83], [10.923, 13.936, 12.44], [7.773, 1.051, 3.135], [4.266, 5.891, 3.562], [2.39, 7.928, 10.979], [14.332, 4.798, 12.749], [2.758, 7.386, 7.292], [5.638, 9.489, 2.224], [6.212, 3.811, 1.338], [0.413, 6.912, 2.092], [9.812, 4.027, 2.234], [7.908, 8.95, 14.065], [6.106, 5.814, 8.219], [11.038, 10.834, 14.228], [11.209, 0.472, 1.656], [6.13, 12.584, 4.086], [2.538, 4.074, 0.871], [6.949, 4.1, 4.999], [8.219, 5.361, 13.617]], "Te": [[9.286, 11.013, 10.57], [7.597, 0.523, 10.705], [9.653, 5.101, 6.408], [2.827, 2.656, 11.282], [0.465, 0.436, 3.538], [12.656, 10.734, 4.881], [6.871, 3.006, 9.588], [14.144, 0.626, 9.853], [1.555, 11.532, 8.12], [2.504, 10.773, 4.51], [4.043, 5.024, 11.851], [1.536, 11.658, 11.838], [11.566, 12.338, 8.632], [12.64, 13.681, 6.264], [7.296, 12.666, 0.016], [2.278, 0.696, 6.094], [12.79, 2.78, 6.238], [3.802, 4.11, 7.17], [3.683, 12.841, 1.17], [0.298, 0.795, 13.647], [3.798, 14.3, 9.104], [11.895, 8.126, 4.402], [12.619, 4.807, 9.73], [13.622, 8.614, 9.078], [9.233, 8.684, 7.644], [6.114, 11.36, 8.426], [13.684, 6.999, 6.193], [0.939, 4.557, 8.816], [13.887, 11.574, 1.209], [4.175, 0.993, 13.043]]}}, "run_times": ["melt and quench on a learned NEP in LAMMPS, and an anneal on PET-MAD-S 1.6, 6 runs (100 atoms): 835 to 853 s each on 4 vCPUs (AMD EPYC).", "r²SCAN+rVV10 relaxation in VASP, 6 runs (100 atoms): 442 to 1,510 s each on 16 vCPUs (AMD EPYC, Intel Xeon).", "r²SCAN response to a field in VASP, 3 runs (100 atoms): 3,059 to 3,227 s each on 16 vCPUs (AMD EPYC).", "r²SCAN+rVV10 force constants in VASP, 3 runs (100 atoms): 547 to 999 s each on 16 vCPUs (AMD EPYC).", "r²SCAN+rVV10 elastic constants in VASP, 6 runs (100 atoms): 777 to 1,529 s each on 16 vCPUs (AMD EPYC, Intel Xeon).", "HSE06 levels in VASP, 4 runs (100 atoms): 144 to 217 s each on 16 vCPUs (AMD EPYC, Intel Xeon).", "r²SCAN optical spectrum in VASP, 4 runs (100 atoms): 581 to 873 s each on 16 vCPUs (AMD EPYC).", "r²SCAN response to a field in VASP, with no result: 4,694 s on 16 vCPUs (AMD EPYC)."]}